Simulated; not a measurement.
{"formula": "CsN3", "space_group": "I4/mcm", "property": "refractive index and optical absorption", "method": {"name": "r²SCAN by independent particles, moved to HSE06's gap, without excitons, local fields, phonons or spin–orbit coupling", "program": "dft", "known_error": "In our tests on 54 crystals with direct gaps over 1.2 eV, it missed the refractive index measured below the gap by 3% on average, while Abbe numbers were about a quarter too high, and absorption near the edge was often only half the measured."}, "notes": ["Local fields, which are strong in a molecule or a molecular ion, would lower the index most along its bonds, and can halve the birefringence.", "Coordinates of k are in the reciprocal axes of the conventional cell.", "The remaining notes are on the crystal's structure and ground state.", "r²SCAN makes azides too stable beside N₂. So an azide can seem stable though the real one would release energy by giving off N₂.", "The gap in r²SCAN is typically 20 to 30% too narrow, by our tests."], "values": {"refractive_index_at_long_wavelengths": 1.72, "electronic_permittivity": 2.96, "refractive_index_at_589_nm": 1.75, "refractive_index_at_589_nm_by_polarisation": {"across c": 1.86, "along c": 1.51}, "birefringence_at_long_wavelengths": 0.318, "birefringence_at_589_nm": 0.352, "abbe_number": 29, "onset_of_direct_absorption_at_1_per_μm_eV": 5.71, "onset_above_band_gap_eV": 0.22, "onset_of_direct_absorption_at_10_per_μm_eV": 5.8, "direct_absorption_at_589_nm_per_μm": 0, "efficiency_of_an_ideal_solar_cell_0.5_μm_thick_by_direct_absorption_percent": 0.0}, "structure": {"cell": {"a": 6.573, "c": 8.089}, "sites": [["Cs", "4a", 0, 0, 0.25], ["N", "4d", 0, 0.5, 0], ["N", "8h", 0.1267, 0.6267, 0]], "relaxed_in": "r²SCAN", "starting_structure": "a measured one from the Crystallography Open Database"}, "ground_state": {"method": "r²SCAN", "program": "dft", "energy_above_hull_meV_per_atom": 0, "magnetic_order": "none"}, "notes_on_the_results": {"notes": ["Every transition is moved up by 0.84 eV, which makes the least direct gap 5.49 eV, as in HSE06. That is also its band gap.", "The transition across r²SCAN's least direct gap, at the zone-boundary point k = (0, 0, 1), is forbidden or nearly so: its Kane energy 2|p|²/m is under 0.01 eV. The first transition at that point whose mean Kane energy is 1 eV or more lies 0.24 eV higher.", "Some polarisation reaches 1 per μm at 5.71 eV, and at 6.01 eV all of them do, a spread of 0.30 eV. By axis, it is first reached at 5.71 eV across c and 6.01 eV along c.", "Up to 12 eV, the mean ε₂, smoothed, has peaks of 9.0 at 6.7 eV, 0.92 at 8.0 eV, 1.0 at 9.3 eV and 0.92 at 10.1 eV.", "The onsets share the error of HSE06's gap. In our tests on crystals other than halides to which it gave 4 to 6 eV, HSE06 missed 14 measured band gaps by 0.4 eV on average, nearly always too narrow, and 28 edges of absorption by as much, either way."]}, "run_times": {"this_property": ["HSE06 single point with band energies (8 atoms, 3×3×3 k-mesh, bands at 6 k-points): 8 s on 16 vCPUs (AMD EPYC).", "r²SCAN single point with independent-particle optics, 2 runs (8 atoms, 5×5×5 k-mesh): 6 s (1 k-point for the optics, 20 empty bands) and 79 s (34 empty bands) on 4 vCPUs.", "Together these used 7.8 vCPU-minutes."]}}